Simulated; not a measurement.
{"formula": "PtO2", "space_group": "P6_3mc", "property": "self-trapping of a carrier as a small polaron", "of": {"carrier": "electron"}, "method": {"name": "r²SCAN+rVV10 supercell at one k-point, searched from several distortions in PBEsol, with the carrier's self-interaction avoided by taking its energy from an orbital of the distorted, neutral cell and its forces from a run with a twentieth of it, and corrected for the cell's size", "program": "VASP 6.6.1, with our DFT code for the permittivities, and pydefect 0.10.1 for the correction", "known_error": "In 34 cases in oxides and halides, of which only three were free holes, it agreed with measurement on whether a carrier traps itself."}, "notes": ["A starting distortion around a single atom was calculated for Pt, and for no other element.", "The values leave out spin–orbit coupling.", "The remaining notes are on the crystal's structure and ground state.", "In our tests on compounds of Rh, Ir, Pd, Pt or Au with oxygen or a halogen, the gap in r²SCAN+rVV10 was typically 30 to 50% narrower than HSE06's, which may itself be too wide."], "values": {"trapping_energy_eV": 0.0}, "structure": {"cell": {"a": 3.118, "c": 8.246}, "sites": [["Pt", "2b", "1/3", "2/3", 0], ["O", "2a", 0, 0, 0.1133], ["O", "2b", "1/3", "2/3", 0.387]], "relaxed_in": "r²SCAN+rVV10", "starting_structure": "a calculated one from the Materials Project"}, "ground_state": {"method": "r²SCAN+rVV10", "program": "our DFT code", "energy_above_hull_meV_per_atom": 73, "magnetic_order": "none"}, "notes_on_the_results": {"notes": ["The supercell has 72 atoms, and its images lie 10.3 Å apart. In that cell, at one mean-value k-point, away from Γ, VASP relaxed two starting distortions with PBEsol, and then with r²SCAN+rVV10 the lowest that stayed localised and the likeliest that didn't. In r²SCAN+rVV10, at that k-point, the undistorted cell's lowest empty orbital is 67% on Pt and 33% on O, counting only what lies within spheres about the atoms, which would miss much of it if it is s-like. The electron's level is the energy of the lowest empty orbital of the distorted, neutral cell.", "A localised electron is only metastable, and costs 0.06 eV more than a free one at the conduction-band bottom. So the trapping energy is given as 0, though that cost is within this method's error. Its level lies 0.64 eV below that edge, and the distortion costs 0.70 eV.", "49% of its orbital is on one Pt, with 31% in all on two O nearby. The Pt's 6 bonds to O, of 2.03 Å, lengthen by between 0.00 and 0.22 Å.", "These energies already include pydefect's correction for the cell's small size, mostly for the ions' polarisation beyond it. It lowers the electron's energy by 0.06 eV and deepens its level by 0.13 eV, but those parts depend on the supercell, and only the totals belong to the crystal. The correction uses a high-frequency permittivity of 3.6 to 9.6 by axis, and a static permittivity of 3.7 to 12.9 by axis.", "The remaining notes are on the crystal's structure and ground state.", "The crystal lies 73 meV per atom above another structure of this formula, a measured one (COD 1530633) in space group Pnnm."]}, "run_times": {"this_property": ["Our DFT code, r²SCAN single point, 2 runs (6 atoms): 5 s (192 k-points) and 7 s (720 k-points) on 4 vCPUs (AMD EPYC).", "Our DFT code, r²SCAN single point with band energies, 3 runs (6 atoms, 192 k-points): from 6 s (bands at 30 k-points) to 8 s (bands at 89 k-points) on 4 vCPUs (AMD EPYC), summing to 20 s.", "Our DFT code, r²SCAN DFPT Γ-point phonons, permittivity and Born charges with their ground state (6 atoms, 324 k-points, further k-points of its own for the field's response): 71 s on 4 vCPUs (Intel Xeon).", "pydefect, finite-size charge corrections, 4 runs: 3 to 7 s each on 4 vCPUs (AMD EPYC), summing to 16 s."]}}